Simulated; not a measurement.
{"formula": "CaPtSi", "space_group": "P2_1/c", "property": "surface energy and work function", "of": {"face": "(1 0 0)", "termination": "Ca, with Si at 0.18 Å beneath it as cut"}, "method": {"name": "r²SCAN on a slab", "program": "dft", "known_error": "In our r²SCAN tests, work functions were 0.2 eV too low on average and up to 0.7 (37 faces of 16 crystals), and five elements' mean surface energies within 21% of measurement; compounds' are untested."}, "notes": ["The surface stress is rough: in our test on one face of a metal, it went from 0.8 to 1.9 N/m with the mesh and the thickness.", "The cut breaks 17.6 Ca–Si (3.19 to 3.21 Å) and 8.8 Ca–Pt (3.05 Å) bonds per nm², for the two new faces together.", "The slab is bare and stoichiometric. A learned potential (PET-OMat) chose its cut and starting positions, from which r²SCAN relaxed it. A reconstruction may have been missed, and no other thickness was tried.", "The values leave out spin–orbit coupling.", "The remaining notes are on the crystal's structure and ground state.", "A real form can lie above another if it is made at high pressure or temperature. DFT can also misrank two forms, as r²SCAN puts rutile above anatase, and hcp Co above bcc."], "values": {"surface_energy_J_per_m2": 0.81, "work_function_eV": 2.8, "tensile_surface_stress_averaged_over_directions_N_per_m": 0.7, "outer_atoms_move_out_from_slab_middle_A": {"Ca": 0.0}}, "structure": {"cell": {"a": 5.935, "b": 5.9, "c": 7.699, "beta": 117.79}, "sites": [["Ca", "4e", 0.2039, 0.1299, 0.3868], ["Pt", "4e", 0.3759, 0.6078, 0.3095], ["Si", "4e", 0.2381, 0.6221, 0.5556]], "relaxed_in": "r²SCAN", "starting_structure": "a calculated one from the Materials Project", "slab": {"atoms": 24, "thickness_A": 10.5, "surface_cell": {"a": 5.9, "b": 7.7, "gamma": 90.0}}}, "ground_state": {"method": "r²SCAN", "program": "dft", "energy_above_hull_meV_per_atom": 23, "magnetic_order": "none"}, "notes_on_the_results": {"notes": ["The remaining notes are on the crystal's structure and ground state.", "The crystal lies 23 meV per atom above another structure of this formula, one from the Materials Project in space group P2_13."]}, "run_times": {"this_property": ["The learned potential PET-OMat, first guess at the structure, which DFT may not use (12 atoms): 9 s on 4 vCPUs (AMD EPYC).", "The learned potential PET-OMat, screening and relaxations of candidate slabs, 3 runs (at most 112 atoms): from 47 s (1 face) to 4.5 min (16 faces) on 16 vCPUs (AMD EPYC), summing to 6.0 min.", "r²SCAN relaxation in a fixed cell, 3 runs (24 atoms, cell with vacuum): from 26 s (35 k-points, 5 steps) to 36 s (49 k-points, 6 steps) on 16 vCPUs (AMD EPYC), summing to 93 s.", "r²SCAN single point, 6 runs: from 26 s (12 atoms, 1,040 k-points) to 47 s (24 atoms, 100 k-points, cell with vacuum) on 16 vCPUs (AMD EPYC), summing to 3.3 min.", "Together these used 2.9 vCPU-hours.", "These runs were for 3 cuts of its faces together."]}}